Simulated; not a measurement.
{"formula": "Fe4(PO4)3(OH)3", "space_group": "C2/c", "property": "orbital make-up of the electronic states", "method": {"name": "r²SCAN+U (U = 2.5 eV on Fe), with Löwdin's projections of the states", "program": "our DFT code", "known_error": "In our tests on eleven compounds of Cr to Ni, VASP's U, which acts on other orbitals than our DFT code's, gave the d states 1 to 9 points more of the valence edge, in one made the lowest empty state another band's, and moved the d states' centre up by up to 0.4 eV and the anion's p down by up to 0.6 in the five where those were compared, while another choice of orbitals often changes a share by 10 to 60% of itself."}, "notes": ["Our DFT code projects the states on free atoms' orbitals, made orthogonal by Löwdin's method, and our own script averages over energy, so counts and shares are approximate.", "A shell's centre is the mean energy of the middle 80% of its filled states, over all its element's atoms, and its marks are the means around their 10% and 90% points. Its count includes its share of the bonds, so a formally empty shell has one too.", "What a shell has below the lowest energy that is counted, as in the 2s bands of N, O and F, is left out, so its count can be short.", "Energies are from the valence-band top, and states are counted down to −12 eV. A shell may have gaps between its marks, so its centre is a mean and needn't be a level. Weight in a distant band can pull a mark far out, and the centre too.", "The U lowers the filled states of the shell that it acts on and raises the empty ones, so these figures depend on its size.", "The shares of the highest filled and the lowest empty state are means over any states that are degenerate with them. Those within 0.3 eV can differ, since a flatter band nearby can outweigh that state.", "The rest of the states lies in shells that aren't named, such as most elements' outer s, or in no orbital, as between the atoms. Most metals' empty p shells aren't projected on, so their neighbours' counts and shares take in part of that weight.", "The remaining notes are on the crystal's structure and ground state.", "In our tests on oxides, the gap in r²SCAN with a U missed measured ones by 0.5 eV on average, and was about as often too wide as too narrow.", "r²SCAN+U can choose the wrong magnetic order, or give one to a crystal that really has none."], "structure": {"cell": {"a": 19.592, "b": 7.443, "c": 7.459, "beta": 102.51}, "sites": [["Fe", "8f", 0.0768, 0.2234, 0.158], ["Fe", "8f", 0.1692, 0.4871, 0.8562], ["H", "4e", 0, -0.0054, 0.25], ["H", "8f", 0.206, 0.2957, 0.1277], ["P", "4e", 0, 0.6172, 0.25], ["P", "8f", 0.1696, 0.1382, 0.5891], ["O", "4e", 0, 0.1251, 0.25], ["O", "8f", 0.0216, 0.2618, 0.9165], ["O", "8f", 0.0627, 0.4954, 0.2351], ["O", "8f", 0.1142, 0.004, 0.6148], ["O", "8f", 0.1394, 0.2593, 0.421], ["O", "8f", 0.1645, 0.3722, 0.1022], ["O", "8f", 0.1905, 0.26, 0.7581], ["O", "8f", 0.2341, 0.0408, 0.5548]], "relaxed_in": "r²SCAN+U (U = 2.5 eV on Fe)", "starting_structure": "a measured one from the Crystallography Open Database"}, "values": {"filled_shells": {"Fe 3d": {"electrons_per_atom": 5.6, "centre_eV": -5.72, "lower_mark_eV": -7.6, "upper_mark_eV": -1.8}, "H 1s": {"electrons_per_atom": 0.3, "centre_eV": -5.92, "lower_mark_eV": -7.3, "upper_mark_eV": -4.1}, "P 3p": {"electrons_per_atom": 1.0, "centre_eV": -5.14, "lower_mark_eV": -7.2, "upper_mark_eV": -2.4}, "O 2p": {"electrons_per_atom": 5.1, "centre_eV": -3.07, "lower_mark_eV": -6.9, "upper_mark_eV": -0.6}}, "shares_within_0.3_eV_of_the_valence_band_top_percent": {"O 2p": 90, "Fe 3d": 8, "the rest": 2}, "shares_within_0.3_eV_of_the_conduction_band_bottom_percent": {"Fe 3d": 90, "O 2p": 8, "P 3p": 1, "the rest": 1}, "shares_of_the_highest_filled_state_percent": {"O 2p": 92, "Fe 3d": 7, "the rest": 1}, "shares_of_the_lowest_empty_state_percent": {"Fe 3d": 90, "O 2p": 7, "the rest": 2}}, "ground_state": {"method": "r²SCAN+U", "program": "our DFT code", "energy_above_hull_meV_per_atom": 0, "magnetic_order": "antiferromagnetic"}, "run_times": {"this_property": ["Our DFT code, r²SCAN+U single point with density of states (50 atoms, 4×4×4 k-mesh, 8×8×8 k-mesh for the density of states, spin-polarised): 8.9 min on 16 vCPUs (AMD EPYC)."]}}